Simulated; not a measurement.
{"formula": "SrLaVO4", "space_group": "I4mm", "property": "band gap", "method": {"name": "HSE06, without phonons or spin–orbit coupling", "program": "dft", "known_error": "In our tests on seven magnetic oxides of Ti or V, HSE06's gap was 0.9 to 2.2 eV wider than the measured one."}, "notes": ["Whether the gap is direct is judged in the zone of the magnetic cell, which is twice as large as the crystal's primitive cell and folds its bands.", "HSE06 can hold up moments and open a false gap in a compound that is really a metal, as many with one d electron or a mixed valence are.", "The remaining notes are on the crystal's structure and ground state.", "r²SCAN+U can choose the wrong magnetic order, or give one to a crystal that really has none."], "structure": {"cell": {"a": 3.867, "c": 12.682}, "sites": [["Sr", "2a", 0, 0, 0], ["La", "2a", 0, 0, 0.2878], ["V", "2a", 0, 0, 0.6411], ["O", "2a", 0, 0, 0.47], ["O", "2a", 0, 0, 0.8088], ["O", "4b", 0, 0.5, 0.147]], "relaxed_in": "r²SCAN+U (U = 1 eV on V)", "starting_structure": "a calculated one from the Materials Project"}, "values": {"band_gap_eV": 1.98, "gap_type": "indirect, but nearly direct", "least_direct_gap_eV": 1.99, "sizes_of_the_largest_moments_within_atomic_spheres_μB": {"V": 1.44}}, "ground_state": {"method": "r²SCAN+U", "program": "dft", "energy_above_hull_meV_per_atom": 0, "band_gap_eV": 0.73, "magnetic_order": "antiferromagnetic"}, "run_times": {"this_property": ["HSE06 single point with band energies (14 atoms, 36 k-points, bands at 4 k-points, spin-polarised): 50 s on 16 vCPUs (AMD EPYC)."]}}